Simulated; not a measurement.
{"fragment": "cyclo[CH2CH2CH2CH2CH2]", "formula": "C5H10", "face": "NiAl(110)", "about": "Part of a network of reactions for the thermal atomic layer deposition of NiAl on itself. The slab was cut from the crystal at rev-vdW-DF2's lattice (a = 2.881 Å), and is 6.2 Å thick, with its lowest 50% of atoms held and Al and Ni outermost. In rev-vdW-DF2 it had the lowest surface energy of 8 endings of 5 low-index faces that aren't polar, each in its smallest cell, at chemical potentials midway between those of the film's equilibria with its two neighbouring solids. In rev-vdW-DF2's tests of this slab with Cl, CO and an adatom, a finer k-mesh than the energies' moved an energy of adsorption by up to 0.02 eV (1.2%), a wider cell (where the site was the same) by 0.01 eV (1.1%), and more held layers by 0.04 eV (2.9%), where the percentages are of those energies' mean size.", "method": "Plane-wave PAW DFT. rev-vdW-DF2 made the structures and vibrations, from starts that learned potentials proposed, and r²SCAN+rVV10, optB88-vdW and RPBE are single points on those structures. optB88-vdW is close kin to rev-vdW-DF2, so their agreement shows little, and RPBE has no dispersion, so it binds large fragments too weakly. A star marks what is adsorbed. Each fragment is alone in its cell on a clean face, where a film that grows is crowded and rough. Energies are electronic, with no zero-point energy unless they say so. The slab is Al32Ni32, with its lowest 32 atoms held, in a cell of 0.94 nm² by 25 Å, with a dipole correction. Its k-mesh is 2×2 shifted for structures and 3×3 for energies, which are extrapolated from a Gaussian smearing of 0.2 eV. Each energy had a search for lower electronic states. rev-vdW-DF2's also tested for a magnet, and the other methods have spin only where it found one. Free molecules and solids were relaxed in rev-vdW-DF2 too, in cells and meshes of their own, and each method has one cutoff for them and the slab. Atoms count as bonded within 1.22 times the sum of their covalent radii plus 0.1 Å, and hollows of different stacking aren't told apart. Wavenumbers are with the slab held still, so by the reduced mass the stretch of a bond to one of its atoms is too low, by up to about half where that atom is much the lighter.", "search": "The learned potential PET-MAD relaxed 112 starts, which were made by docking it at random sites. It then tried 96 changes to the lowest. Another learned potential relaxed 144 more starts. DFT relaxed 5 of the proposed structures.", "known_errors": ["Against 9 binding energies of H, O and small molecules on Ru, Rh and Ir, derived from measurements, the mean absolute error was 0.33 eV (29% of the mean size) in rev-vdW-DF2, 0.49 (43%) in r²SCAN+rVV10, 0.33 (29%) in optB88-vdW and 0.29 (25%) in RPBE. In rev-vdW-DF2, all of them were too strong. RPBE's error is mostly that of NH₃ and two alkanes, which it binds too weakly or not at all. In rev-vdW-DF2, 7 differences between them of over 0.2 eV (0.61 on average) were 25% off, and 100% had the right sign. So rev-vdW-DF2 missed our pass mark (0.2 eV and 25%, with differences under 50% off and 85% right in sign). Trends between faces are barely tested. No measured case had a halogen, a precursor or a large ligand, or was on Mo or a compound.", "A random 75 early fragments were searched again, about three times as hard and from another seed. In rev-vdW-DF2 that found a state over 0.1 eV lower (3% of a mean formation energy) in 6 of them, by at most 0.8 eV. The larger ones among them had had about 50 to 65 starts on PET-MAD, where later ones have 112."], "adsorption_energy_eV": {"reaction": "cyclo[CH2CH2CH2CH2CH2](g) → cyclo[CH2CH2CH2CH2CH2]*", "rev-vdW-DF2": -0.39, "r²SCAN+rVV10": -0.41, "optB88-vdW": -0.48, "RPBE": 0.24, "range": "0.72 eV, 189% of their mean size (0.09 eV without RPBE)", "signs": "differ, but only by RPBE's"}, "formation_energy_eV": {"reaction": "5 CH4(g) → cyclo[CH2CH2CH2CH2CH2]* + 5 H2(g)", "rev-vdW-DF2": 3.07, "r²SCAN+rVV10": 3.51, "optB88-vdW": 3.0, "RPBE": 4.34, "range": "1.34 eV, 39% of their mean size (0.51 eV without RPBE)", "signs": "agree"}, "desorption": {"about": "Whole, by detailed balance with an ideal gas, assuming that every collision sticks with no barrier, on 15 sites a nm². It may react sooner. The adsorbate's atoms vibrate harmonically on a rigid slab, with imaginary modes and those under 50 cm⁻¹ raised to that, which understates the entropy of what is loosely bound.", "°C": [200, 300, 400], "rev-vdW-DF2_zero_point_change_on_adsorbing_eV": -0.01, "free_energy_of_adsorption_at_10_Pa_eV": {"rev-vdW-DF2": [0.73, 0.95, 1.17], "r²SCAN+rVV10": [0.71, 0.93, 1.15], "optB88-vdW": [0.64, 0.86, 1.09]}, "log10_rate_constant_per_s": {"rev-vdW-DF2": [11.7, 12.3, 12.7], "r²SCAN+rVV10": [11.5, 12.1, 12.5], "optB88-vdW": [10.8, 11.5, 12.0], "range": [0.9, 0.8, 0.7]}, "unbound_at_this_structure_or_too_weakly_bound_for_a_rate_in": ["RPBE"]}, "in_rev-vdW-DF2": {"bonded": "no bond to the slab", "bonds_to_the_slab_Å": "none, and the nearest contact is 2.49 Å", "own_bonds_Å": {"C1–C4": 1.55, "C4–C7": 1.55, "C7–C10": 1.54, "C1–C13": 1.53, "C10–C13": 1.53}, "bader_charge_e": -0.08, "bader_charges_e": {"C1": 0.04, "C4": 0.03, "C7": 0.02, "C10": 0.04, "C13": 0.03}, "work_function_eV": {"clean": 4.89, "with_it": 4.65}, "largest_move_of_a_slab_atom_Å": 0.02, "wavenumbers_cm-1": "29 39 48 53 58 73 90 257 533 604 735 795 839 872 886 892 937 969 1018 1030 1137 1159 1181 1188 1236 1262 1271 1282 1298 1301 1415 1422 1433 1435 1455 2811 2838 2896 2922 2936 2955 2964 2975 2978 2990", "structure_Å": "C1 0.00 0.00 3.90; H2 -0.22 -0.16 4.97; H3 -0.96 -0.08 3.36; C4 0.69 1.38 3.70; H5 0.52 2.04 4.56; H6 0.26 1.90 2.82; C7 2.19 1.08 3.48; H8 2.85 1.74 4.06; H9 2.45 1.24 2.41; C10 2.38 -0.41 3.82; H11 3.23 -0.86 3.29; H12 2.55 -0.54 4.90; C13 1.03 -1.03 3.43; H14 0.98 -1.13 2.32; H15 0.87 -2.04 3.84"}, "run_times": ["a search for a fragment's poses with the learned potential PET-MAD (79 atoms): 535 s on 16 vCPUs (AMD EPYC).", "relaxations with a learned potential, and not DFT (79 atoms): 25 s on one shared H100.", "rev-vdW-DF2 relaxation of a slab, 6 runs (64 to 79 atoms): 23 to 126 s each on 16 vCPUs (AMD EPYC).", "rev-vdW-DF2 single point on a slab, with a search for lower electronic states, 3 runs (64 to 79 atoms): 12 to 166 s each on 16 vCPUs (AMD EPYC).", "r²SCAN+rVV10 single point on a slab, with a search for lower electronic states, 2 runs (64 to 79 atoms): 68 to 82 s each on 16 vCPUs (AMD EPYC).", "optB88-vdW single point on a slab, with a search for lower electronic states, 2 runs (64 to 79 atoms): 25 to 47 s each on 16 vCPUs (AMD EPYC).", "RPBE single point on a slab, with a search for lower electronic states, 2 runs (64 to 79 atoms): 17 to 24 s each on 16 vCPUs (AMD EPYC).", "rev-vdW-DF2 force constants of an adsorbate by finite differences in the DFT code, 3 runs (79 atoms): 266 to 310 s each on 16 vCPUs (AMD EPYC)."]}